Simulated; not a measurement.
{"formula": "Ba2CuN2", "space_group": "I4/mmm", "property": "magnetocrystalline anisotropy and orbital moments", "method": {"name": "r²SCAN with spin–orbit coupling, in the projected form, by second variation, summed by tetrahedra", "program": "dft", "known_error": "On 20 ferromagnetic metals in our tests, given their measured structures and orders, it had the measured easy direction for 16 and the anisotropy constant within a factor of two for 10, but another order can reverse its sign. r²SCAN has no unique form for spins that can tilt. On 60 random magnets with small cells, in the DFT code but with smearing, older PAW data and coarser k-meshes, the spin–orbit part in its multicollinear form, which we trust less, differed from the projected form's by a median of 21%, and had the other sign for 6. In the projected form, second variation came within 10% of self-consistent runs for 56 of the 58 of those that had both."}, "notes": ["The anisotropy is for 0 K, and includes the dipolar energy. We haven't tested the orbital moments against measurements.", "The remaining notes are on the crystal's structure and ground state.", "r²SCAN can give a metal moments that are too large, or that the real one lacks, and can choose the wrong order."], "caution": "The crystal's structure or ground state is in some doubt; see the notes after the results.", "values": {"anisotropy_constant_MJ_per_m3": -1.12, "anisotropy_energy_meV_per_magnetic_atom": -0.75, "easy_plane_at_right_angles_to": "c", "direction_is_clear_of_the_k_point_error": true, "spin_magnetisation_T": 0.11, "orbital_moments_μB": {"spins along c": {"Ba": 0.001, "Cu": 0.012}, "spins along a": {"Ba": 0.002, "Cu": 0.022}}}, "structure": {"cell": {"a": 4.075, "c": 12.948}, "sites": [["Ba", "4e", 0, 0, 0.3501], ["Cu", "2a", 0, 0, 0], ["N", "4e", 0, 0, 0.1381]], "relaxed_in": "r²SCAN", "starting_structure": "a calculated one from the Alexandria database"}, "ground_state": {"method": "r²SCAN", "program": "dft", "energy_above_hull_meV_per_atom": 80, "magnetic_order": "ferromagnetic", "kind_of_order_is_decided_in_this_method": false}, "notes_on_the_results": {"notes": ["Spin–orbit coupling is added to the collinear state by second variation. In r²SCAN the spin moments within atomic spheres are Cu 0.24, N 0.29 μB.", "The spins lie in the plane at right angles to c. Along c they cost 0.75 meV per magnetic atom more, so K = −1.12 MJ/m³, to within about 0.03 from the k-points and how they are summed.", "In meV per magnetic atom, the energy along a less that along c is made of −0.74 from spin–orbit coupling in second variation with smearing, −0.02 from removing the smearing and +0.00 from the dipolar fields between the atoms (without a sample's shape). Half the change in each element's spin–orbit energy is Ba −0.81, Cu +0.10, N +0.01. That splits what two elements cause together equally between them, and would add up to the first part if second order were exact.", "Orbital moments are means over a site's atoms, projected on orthogonalised (Löwdin) atomic orbitals, in second variation, and positive where parallel to the atom's spin.", "The anisotropy field 2|K|/M would be 26.0 T, but no field, magnetic hardness or energy product is given as a value where μ₀M is under 0.2 T.", "The dipolar part is summed over the spin density of the run without spin–orbit coupling. It leaves out each atom's field on itself, taking an atom to be all the points that lie nearest to it.", "In its projected form, r²SCAN sees the spin density only along the direction that is being tested, so a tilt of the spins away from that direction has no exchange field.", "The finest k-mesh has 3,888 points. The directions' energies are summed on it by tetrahedra, which have no smearing but converge more slowly with the k-mesh. The density, the spin and orbital moments and the elements' shares have a Gaussian smearing of 0.1 eV. The PAW data and the cutoff, of 561 eV, are the defaults of the DFT code.", "The remaining notes are on the crystal's structure and ground state.", "The magnetic order is undecided, since the lowest states are too close to rank with confidence."]}, "run_times": {"this_property": ["r²SCAN single point (5 atoms, 486 k-points, spin-polarised): 14 s on 4 vCPUs (Intel Xeon).", "NumPy and SciPy, dipolar sum over the spin density: 2 s on 4 vCPUs (Intel Xeon).", "r²SCAN single point with force-theorem magnetic anisotropy, continued from the converged state (5 atoms, 486 k-points, 3,888-point k-mesh for the non-self-consistent bands, spin-polarised): 88 s on 4 vCPUs (Intel Xeon).", "Together these used 6.9 vCPU-minutes."]}}